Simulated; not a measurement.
{"material": "amorphous SiO₂/largely crystalline HfO₂ with an oxide layer of Tm", "family": "dipole layers between amorphous silica and largely crystalline hafnia", "design": {"dopant": "Tm", "codopant": null, "share": 50}, "added_cations_1e14_per_cm2": {"Tm": 7.26}, "method": "Learned potentials made this structure. NEP89 quenched the two films, and PET-MAD relaxed them, and then, with every mass set to 25 u, melted the middle of the stack at 5000 K, held it at 3200 K for 4.5 ps, cooled it to 1400 K in 9 ps and then to 100 K, and relaxed it. r²SCAN in our DFT code at 500 eV (PAW, Γ point, dipole correction) then relaxed it for up to 12 steps, towards 0.12 eV/Å. Atoms tagged 0 stayed where the potentials put them, and those tagged 2 moved as one body. The undoped stacks' and crystalline oxides' values were calculated beforehand in our DFT code, with the same PAW files. A threshold shift is the vacuum step of a blank, which is the same stack with a layer of HfO₂, less this stack's. The learned potential is poor for open 4f shells, so it melted Lu in place of Tm, and only the DFT relaxation tells the two apart. There Tm is trivalent, with its 4f electrons held in the core, so their levels are left out of the gap.", "check_against_measurements": "This method missed its check: for six elements, differences between mean shifts were 0.32 V off, where 0.25 was allowed and predicting no change gives 0.44. That supports a large change's direction, and not its size. The other quantities are unchecked. No measured shift was compared for Tm.", "limits": "There is no silicon channel, gate metal or fixed charge, and the layer was put at the interface by hand. The potentials have no explicit long-range electrostatics. PET-MAD's energies favour large dipoles more than r²SCAN's do, so it probably exaggerates differences between layers. The slab's free faces can set its gap. The melt's height is fixed by an assumed volume for each oxide, which the added thickness mostly repeats.", "note": "This is one small glass. Its step scatters from glass to glass by 0.6 to 1.2 V, depending on the layer, so only the mean of many is a prediction. A state's shares are as our DFT code divides it among the atoms, and another division would give other shares.", "caution": "Some of these results are doubtful; see the notes after them.", "zero_of_the_shifts": "The blank only adds HfO₂ to HfO₂, which should shift nothing, yet its vacuum step lies 0.26 ± 0.05 V from that of the stack with no layer, for an unknown cause. So the zero of these shifts is unsure by about that much, and those from the blank were mostly more negative than the measured ones.", "threshold_shift_of_all_cells_V": {"mean": -0.266, "standard_error": 0.083, "cells": 126, "mean_from_the_stack_with_no_layer": -0.01}, "r2SCAN": {"vacuum_step_hafnia_less_silica_eV": -0.525, "slab_gap_eV": 4.395, "highest_filled_state_shares": {"O": 0.94, "Si": 0.0, "Hf": 0.06, "Tm": 0.01}, "lowest_empty_state_shares": {"O": 0.39, "Si": 0.0, "Hf": 0.61, "Tm": 0.0}, "threshold_shift_V": -0.87, "largest_force_left_eV_per_angstrom": 0.357, "dopants": {"Tm": {"effective_coordination_number": 5.74, "oxygen_bond_angstrom": 2.255, "share_of_its_oxygens_on_Si": 0.45, "share_of_its_oxygens_on_Hf": 0.58}}, "Si_O_Si_bridges": 42, "oxygens_on_one_Si": 12, "O_O_bonds": 0}, "structure_from_the_learned_potentials": {"cell_angstrom": [10.5, 10.5, 29.0], "elements": "O O Si O Si O O O O O Si Si O O O O O O O Si O O Si O O O O O Si O O O O Si O Si O Si O O Si O O O Si O O O Si O Si Si Si Si Si O O O O O O O O O Si Si Si Si O Si O Si O O O Hf O O O O O O O Hf Hf O O O O O Hf Hf O O O O O O Hf Hf O O Hf O Hf O O Hf Hf O Hf Hf O O Hf O Hf O O Hf O O O O O O Hf O Hf O O Hf O O O Hf O Hf Hf O O Hf Hf O O O O Tm O O O O Tm Tm O O Tm O Tm Tm O O Tm Tm", "tags": "11101100100001111100010011001010101110101001101101000000001100000111111121221212111222211121221111211111122112211222122221212222112211121122211211111111111111111111", "positions_angstrom": [[2.11, 10.055, 12.33], [10.057, 4.042, 8.945], [1.096, 0.614, 9.14], [2.556, 7.418, 8.663], [3.006, 9.009, 13.171], [3.951, 9.983, 14.073], [2.048, 0.667, 7.836], [3.734, 3.728, 5.903], [1.346, 9.622, 9.717], [0.396, 8.59, 7.619], [4.088, 7.032, 8.313], [5.14, 9.681, 6.784], [4.251, 5.845, 7.226], [9.563, 8.02, 14.068], [9.236, 0.044, 17.761], [3.524, 5.075, 14.751], [0.359, 7.292, 10.042], [9.702, 5.133, 11.213], [7.866, 5.01, 7.514], [4.957, 4.532, 6.587], [5.914, 10.472, 7.986], [8.039, 0.069, 9.518], [1.022, 4.642, 8.477], [4.654, 8.32, 7.523], [9.004, 2.395, 10.599], [6.413, 8.742, 10.041], [7.579, 8.41, 7.814], [7.849, 2.363, 8.253], [7.297, 3.832, 14.626], [9.134, 9.117, 5.742], [7.545, 3.559, 16.217], [1.551, 3.405, 7.565], [7.5, 4.334, 9.861], [1.189, 8.236, 8.967], [5.82, 10.265, 12.074], [9.074, 4.004, 10.225], [0.902, 1.84, 13.098], [7.139, 3.821, 8.333], [1.251, 6.139, 12.395], [9.204, 5.132, 5.371], [0.65, 5.952, 10.946], [6.347, 9.361, 5.709], [3.873, 10.435, 6.111], [1.652, 5.1, 9.891], [6.523, 8.94, 11.633], [7.524, 7.031, 5.628], [4.315, 5.427, 12.207], [1.216, 1.359, 10.591], [2.306, 0.413, 6.253], [10.064, 10.275, 12.327], [7.704, 5.474, 5.965], [7.001, 9.549, 8.809], [0.225, 5.644, 5.758], [2.143, 3.384, 6.023], [7.676, 8.526, 6.189], [5.615, 3.677, 7.804], [6.231, 4.824, 5.559], [2.024, 1.841, 5.519], [4.63, 6.656, 9.822], [10.157, 1.045, 8.553], [0.423, 7.21, 5.302], [0.58, 5.734, 7.352], [1.295, 9.807, 5.587], [1.266, 4.502, 5.194], [0.193, 8.676, 6.027], [4.587, 6.821, 11.45], [4.538, 4.533, 13.559], [8.769, 1.478, 9.253], [4.396, 2.974, 13.35], [0.947, 0.625, 12.045], [7.205, 2.331, 14.064], [9.137, 9.458, 13.374], [9.262, 6.917, 21.971], [0.847, 10.472, 15.714], [7.513, 9.669, 23.745], [5.765, 8.38, 23.365], [2.45, 5.468, 17.781], [2.267, 4.397, 21.782], [6.307, 10.23, 17.774], [4.017, 1.987, 23.804], [5.865, 6.188, 18.228], [7.325, 3.155, 19.262], [4.345, 8.448, 19.557], [9.269, 3.138, 23.37], [0.514, 0.553, 22.271], [5.771, 4.388, 21.785], [0.518, 1.987, 23.798], [7.796, 7.98, 16.798], [2.35, 0.115, 18.004], [7.628, 5.604, 20.168], [9.263, 8.381, 23.364], [0.638, 6.54, 18.288], [4.01, 9.671, 23.739], [7.514, 7.229, 23.792], [2.875, 1.847, 15.63], [4.225, 8.286, 16.751], [3.89, 5.617, 20.003], [6.366, 7.76, 14.578], [7.514, 5.798, 22.265], [6.055, 8.893, 16.11], [7.568, 0.429, 20.188], [1.126, 4.042, 15.304], [5.833, 9.925, 19.637], [0.51, 10.485, 20.005], [2.545, 9.628, 19.672], [4.012, 7.231, 23.791], [4.014, 4.426, 23.737], [5.549, 4.155, 19.386], [2.308, 4.042, 19.648], [0.51, 9.672, 23.736], [4.013, 5.8, 22.265], [7.738, 6.864, 18.542], [3.995, 3.087, 19.955], [7.519, 1.985, 23.806], [4.015, 0.553, 22.277], [0.516, 4.428, 23.733], [3.962, 6.921, 18.349], [5.768, 9.639, 21.787], [2.265, 6.919, 21.967], [5.769, 3.135, 23.372], [2.267, 1.667, 21.983], [6.079, 0.249, 15.37], [5.764, 6.913, 21.975], [9.731, 7.958, 18.621], [2.262, 9.643, 21.781], [9.267, 4.392, 21.782], [2.268, 3.139, 23.367], [5.768, 1.664, 21.99], [0.963, 1.934, 15.025], [7.379, 8.425, 19.686], [9.265, 1.668, 21.986], [7.516, 0.55, 22.278], [0.273, 6.651, 16.244], [0.648, 5.524, 20.045], [3.622, 7.992, 12.034], [2.264, 8.383, 23.361], [4.078, 0.364, 20.182], [3.134, 3.733, 16.463], [0.514, 5.802, 22.26], [7.519, 4.425, 23.74], [9.259, 9.642, 21.785], [9.07, 9.692, 19.614], [9.015, 4.015, 19.754], [0.515, 7.232, 23.787], [6.078, 7.335, 11.959], [8.569, 4.869, 14.307], [6.115, 4.845, 14.044], [7.786, 1.276, 16.227], [1.98, 2.987, 17.914], [2.03, 7.903, 18.672], [4.757, 3.852, 17.514], [9.914, 2.292, 16.34], [2.895, 9.975, 16.004], [9.742, 8.842, 16.196], [7.992, 8.806, 12.352], [2.251, 8.209, 14.381], [1.593, 6.18, 14.427], [8.731, 10.288, 14.729], [5.379, 1.119, 13.583], [0.563, 1.348, 18.17], [0.167, 2.895, 19.632], [9.259, 5.293, 18.107], [7.685, 6.759, 13.505], [9.638, 4.453, 16.141]]}, "structure_after_r2SCAN": {"cell_angstrom": [10.5, 10.5, 29.0], "elements": "O O Si O Si O O O O O Si Si O O O O O O O Si O O Si O O O O O Si O O O O Si O Si O Si O O Si O O O Si O O O Si O Si Si Si Si Si O O O O O O O O O Si Si Si Si O Si O Si O O O Hf O O O O O O O Hf Hf O O O O O Hf Hf O O O O O O Hf Hf O O Hf O Hf O O Hf Hf O Hf Hf O O Hf O Hf O O Hf O O O O O O Hf O Hf O O Hf O O O Hf O Hf Hf O O Hf Hf O O O O Tm O O O O Tm Tm O O Tm O Tm Tm O O Tm Tm", "tags": "11101100100001111100010011001010101110101001101101000000001100000111111121221212111222211121221111211111122112211222122221212222112211121122211211111111111111111111", "positions_angstrom": [[2.098, 9.85, 12.158], [10.06, 4.068, 8.95], [1.095, 0.628, 9.121], [2.556, 7.418, 8.663], [3.282, 9.117, 12.944], [4.124, 10.307, 13.597], [2.048, 0.667, 7.836], [3.734, 3.728, 5.903], [1.278, 9.632, 9.695], [0.396, 8.59, 7.619], [4.088, 7.032, 8.313], [5.14, 9.681, 6.784], [4.251, 5.845, 7.226], [10.063, 8.125, 13.875], [9.998, 0.026, 17.548], [4.246, 5.312, 14.769], [0.383, 7.27, 10.034], [9.739, 5.173, 11.217], [7.866, 5.01, 7.514], [4.957, 4.532, 6.587], [5.914, 10.472, 7.986], [8.072, 0.065, 9.483], [1.022, 4.642, 8.477], [4.654, 8.32, 7.523], [9.02, 2.418, 10.598], [6.42, 8.811, 10.072], [7.579, 8.41, 7.814], [7.849, 2.363, 8.253], [7.884, 3.861, 14.482], [9.134, 9.117, 5.742], [8.189, 3.629, 16.063], [1.551, 3.405, 7.565], [7.514, 4.347, 9.862], [1.189, 8.236, 8.967], [6.407, 10.284, 12.179], [9.09, 4.028, 10.232], [1.479, 1.84, 12.974], [7.139, 3.821, 8.333], [1.427, 6.135, 12.338], [9.204, 5.132, 5.371], [0.739, 5.948, 10.936], [6.347, 9.361, 5.709], [3.873, 10.435, 6.111], [1.692, 5.072, 9.872], [6.889, 8.92, 11.621], [7.524, 7.031, 5.628], [4.647, 5.548, 12.189], [1.352, 1.392, 10.521], [2.306, 0.413, 6.253], [10.19, 10.571, 12.364], [7.704, 5.474, 5.965], [7.001, 9.549, 8.809], [0.225, 5.644, 5.758], [2.143, 3.384, 6.023], [7.676, 8.526, 6.189], [5.615, 3.677, 7.804], [6.231, 4.824, 5.559], [2.024, 1.841, 5.519], [4.774, 6.64, 9.742], [10.168, 1.096, 8.549], [0.423, 7.21, 5.302], [0.58, 5.734, 7.352], [1.295, 9.807, 5.587], [1.266, 4.502, 5.194], [0.193, 8.676, 6.027], [4.927, 6.899, 11.348], [5.121, 4.722, 13.516], [8.777, 1.491, 9.258], [4.872, 3.177, 13.381], [1.166, 0.641, 11.976], [7.663, 2.346, 13.997], [9.41, 9.494, 13.273], [10.072, 6.915, 21.718], [1.544, 10.52, 15.576], [8.323, 9.667, 23.491], [6.575, 8.378, 23.112], [3.214, 5.463, 17.545], [3.077, 4.395, 21.528], [7.215, 10.304, 17.529], [4.827, 1.985, 23.55], [6.65, 6.155, 17.987], [8.127, 3.126, 18.974], [5.169, 8.447, 19.248], [10.079, 3.136, 23.116], [1.324, 0.551, 22.017], [6.581, 4.386, 21.531], [1.328, 1.985, 23.545], [8.521, 7.9, 16.562], [3.158, 0.089, 17.766], [8.39, 5.568, 19.92], [10.073, 8.379, 23.11], [1.426, 6.519, 18.051], [4.82, 9.669, 23.486], [8.324, 7.227, 23.538], [3.6, 1.842, 15.443], [5.052, 8.279, 16.495], [4.686, 5.625, 19.744], [7.044, 7.87, 14.276], [8.324, 5.796, 22.012], [6.848, 8.925, 15.866], [8.375, 0.414, 19.948], [1.854, 4.047, 15.135], [6.648, 9.922, 19.385], [1.318, 10.461, 19.752], [3.36, 9.606, 19.423], [4.822, 7.229, 23.538], [4.824, 4.424, 23.484], [6.375, 4.174, 19.136], [3.162, 4.061, 19.418], [1.32, 9.67, 23.482], [4.823, 5.798, 22.012], [8.519, 6.84, 18.301], [4.831, 3.104, 19.737], [8.329, 1.983, 23.553], [4.825, 0.551, 22.024], [1.326, 4.426, 23.479], [4.753, 6.911, 18.062], [6.578, 9.637, 21.533], [3.075, 6.917, 21.714], [6.579, 3.133, 23.118], [3.077, 1.665, 21.73], [6.214, 0.265, 15.323], [6.574, 6.911, 21.721], [10.517, 7.956, 18.347], [3.072, 9.641, 21.528], [10.077, 4.39, 21.528], [3.078, 3.137, 23.114], [6.578, 1.662, 21.736], [1.669, 1.936, 14.877], [8.163, 8.41, 19.426], [10.075, 1.665, 21.732], [8.326, 0.548, 22.025], [0.959, 6.653, 16.007], [1.429, 5.509, 19.803], [3.994, 8.129, 11.837], [3.074, 8.381, 23.107], [4.893, 0.35, 19.925], [3.889, 3.724, 16.25], [1.324, 5.8, 22.006], [8.329, 4.423, 23.486], [10.069, 9.64, 21.531], [9.869, 9.669, 19.376], [9.81, 3.994, 19.512], [1.325, 7.23, 23.534], [6.454, 7.296, 11.847], [9.184, 4.82, 14.087], [6.749, 4.934, 13.839], [8.32, 1.32, 16.178], [2.788, 2.968, 17.728], [2.821, 7.873, 18.454], [5.526, 3.828, 17.274], [10.565, 2.294, 16.13], [3.735, 10.044, 15.762], [10.452, 8.837, 16.006], [8.451, 8.746, 12.109], [2.852, 8.26, 14.251], [2.253, 6.195, 14.281], [8.932, 10.178, 14.716], [5.765, 1.236, 13.52], [1.346, 1.304, 17.926], [0.894, 2.842, 19.375], [10.045, 5.284, 17.88], [8.296, 6.691, 13.234], [10.315, 4.443, 15.906]]}, "notes_on_the_results": {"known_limit": "Where our DFT code holds a lanthanide's 4f shell in the core, it uses pslibrary's PAW files with an added f projector. That projector was set by agreement with VASP, so a repeat in VASP isn't wholly independent. "}, "run_times": ["melt and quench of 2 cells with the learned potential PET-MAD, 64 runs (164 atoms): 2,026 to 4,630 s each on 4 vCPUs (AMD EPYC, Intel Xeon).", "r²SCAN relaxation in our DFT code, 127 runs (164 atoms): 117 to 1,345 s each on 16 vCPUs (AMD EPYC, Intel Xeon).", "HSE06 single point in our DFT code, 4 runs (164 atoms): 503 to 930 s each on 16 vCPUs (AMD EPYC, Intel Xeon)."]}